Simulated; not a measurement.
{"material": "amorphous Ca₂Y₂O₅ on GaN", "family": "amorphous insulators on GaN and silicon carbide", "design": {"channel": "GaN", "host": "Y", "guest": "Ca", "share": 0.5, "nitrogen": 0}, "what": "one periodic stack of amorphous Ca₂Y₂O₅ and GaN(0001), with two interfaces", "formula": "Ca24Ga120Y24H18N120O69", "method": "Quenched from the melt with the learned potential PET-MAD, and partly relaxed in r²SCAN with the channel's inner planes held. The barriers use this stack's line-up, HSE06 edges for the channel, and dielectric-dependent PBE0 edges for the vibrating glass. The channel is two mirrored halves, whose backs are capped with hydrogen and face each other across a gap.", "check_against_measurements": {"summary": "Barriers for holes were compared with 18 photoemission values from three groups, mostly of simple oxides on GaN. A change of insulator within one group's values was 0.63 eV off, against 1.03 eV for predicting no change, but among the metal oxides alone it was hardly better than predicting no change. Barriers for electrons failed the same check (1.6 eV off, no better than no change), and oxynitrides, the interface's own dipole and the other properties are unchecked.", "properties": {"barrier for holes": {"bar": "missed, with an error in a change of 0.63 eV, where 0.5 was allowed and predicting no change gives 1.03", "least_change_taken_as_resolved": "0.65 eV"}}, "failed": {"barrier for electrons": "an error in a change of 1.63 eV, against a bar of 0.50 and 1.60 for predicting no change"}}, "known_limit": "Against 12 measured cases on GaN and SiC, ten of this method's conduction edges were within about 0.8 eV, as often high as low. MgO's was about 3 eV too low, and that of an oxide of Al and Ti 1.5 eV too high. So a change in the barrier for electrons between insulators was no better than predicting none.", "caveats": ["By our own rule, a cell is partly crystallised if its cations' strongest Bragg peak is over half a perfect crystal's. Glassy ones have 0.15 to 0.4 of it, and some lie between.", "The hybrid's gaps of these glasses can miss those of real films by about 2 eV either way. Silica's is 9.9 eV against a measured 8.9 (Afanas'ev and Stesmans, 2000), and MgO's barriers on GaN are 2.3 eV for holes and 0.1 for electrons, against a measured 1.2 and 2.8 (Supardan and colleagues, 2019)."], "quench_ps": 13.8, "partly_crystallised": false, "strongest_bragg_peak_of_the_cations": 0.449, "barriers_ev": {"electrons": 2.024, "holes": 0.15}, "r2scan_gap_at_one_k_point_ev": 1.595, "largest_force_left_ev_angstrom": 0.059, "structure_from_learned_potential": {"lattice_angstrom": [[9.567, 5.524, 0.0], [-9.567, 5.524, 0.0], [0.0, 0.0, 48.168]], "sites_fractional": [["Ga", 0.003, 0.5052, 0.5846], ["Ga", 0.1627, 0.833, 0.5827], ["Ga", 0.9934, 0.9945, 0.5853], ["Ga", 0.1623, 0.3318, 0.5739], ["Ga", 0.3313, 0.6595, 0.5838], ["Ga", 0.3307, 0.1805, 0.5845], ["Ga", 0.5084, 0.5042, 0.5846], ["Ga", 0.6669, 0.8431, 0.583], ["Ga", 0.4784, 0.9848, 0.584], ["Ga", 0.6612, 0.322, 0.5864], ["Ga", 0.8303, 0.6647, 0.574], ["Ga", 0.8298, 0.1654, 0.5837], ["N", 0.169, 0.6676, 0.5694], ["N", 0.3239, 0.0074, 0.5698], ["N", 0.1577, 0.1613, 0.5691], ["N", 0.3364, 0.4958, 0.5691], ["N", 0.4937, 0.8269, 0.5692], ["N", 0.5038, 0.3362, 0.5704], ["N", 0.6665, 0.6734, 0.5686], ["N", 0.8356, 0.0033, 0.5692], ["N", 0.6568, 0.1558, 0.5708], ["N", 0.8291, 0.494, 0.5706], ["N", 0.9962, 0.8339, 0.568], ["N", 0.9963, 0.3364, 0.5689], ["Ga", 0.1675, 0.667, 0.5291], ["Ga", 0.3327, 0.0015, 0.5293], ["Ga", 0.1659, 0.1632, 0.5281], ["Ga", 0.3362, 0.5021, 0.528], ["Ga", 0.4992, 0.8331, 0.529], ["Ga", 0.5008, 0.3334, 0.5296], ["Ga", 0.6645, 0.6679, 0.5278], ["Ga", 0.8341, 0.0005, 0.529], ["Ga", 0.6646, 0.1646, 0.5298], ["Ga", 0.8324, 0.4962, 0.5285], ["Ga", 0.0018, 0.8357, 0.5276], ["Ga", 0.997, 0.3334, 0.5279], ["N", 0.0, 0.5, 0.5153], ["N", 0.1667, 0.8333, 0.5153], ["N", 0.0, 0.0, 0.5153], ["N", 0.1667, 0.3333, 0.5153], ["N", 0.3333, 0.6667, 0.5153], ["N", 0.3333, 0.1667, 0.5153], ["N", 0.5, 0.5, 0.5153], ["N", 0.6667, 0.8333, 0.5153], ["N", 0.5, 0.0, 0.5153], ["N", 0.6667, 0.3333, 0.5153], ["N", 0.8333, 0.6667, 0.5153], ["N", 0.8333, 0.1667, 0.5153], ["Ga", 0.0, 0.5, 0.4747], ["Ga", 0.1667, 0.8333, 0.4747], ["Ga", 0.0, 0.0, 0.4747], ["Ga", 0.1667, 0.3333, 0.4747], ["Ga", 0.3333, 0.6667, 0.4747], ["Ga", 0.3333, 0.1667, 0.4747], ["Ga", 0.5, 0.5, 0.4747], ["Ga", 0.6667, 0.8333, 0.4747], ["Ga", 0.5, 0.0, 0.4747], ["Ga", 0.6667, 0.3333, 0.4747], ["Ga", 0.8333, 0.6667, 0.4747], ["Ga", 0.8333, 0.1667, 0.4747], ["N", 0.1667, 0.6667, 0.4614], ["N", 0.3333, 1.0, 0.4614], ["N", 0.1667, 0.1667, 0.4614], ["N", 0.3333, 0.5, 0.4614], ["N", 0.5, 0.8333, 0.4614], ["N", 0.5, 0.3333, 0.4614], ["N", 0.6667, 0.6667, 0.4614], ["N", 0.8333, 1.0, 0.4614], ["N", 0.6667, 0.1667, 0.4614], ["N", 0.8333, 0.5, 0.4614], ["N", 0.0, 0.8333, 0.4614], ["N", 1.0, 0.3333, 0.4614], ["Ga", 0.1667, 0.6667, 0.4207], ["Ga", 0.3333, 1.0, 0.4207], ["Ga", 0.1667, 0.1667, 0.4207], ["Ga", 0.3333, 0.5, 0.4207], ["Ga", 0.5, 0.8333, 0.4207], ["Ga", 0.5, 0.3333, 0.4207], ["Ga", 0.6667, 0.6667, 0.4207], ["Ga", 0.8333, 1.0, 0.4207], ["Ga", 0.6667, 0.1667, 0.4207], ["Ga", 0.8333, 0.5, 0.4207], ["Ga", 0.0, 0.8333, 0.4207], ["Ga", 1.0, 0.3333, 0.4207], ["N", 0.0, 0.5, 0.4074], ["N", 0.1667, 0.8333, 0.4074], ["N", 0.0, 0.0, 0.4074], ["N", 0.1667, 0.3333, 0.4074], ["N", 0.3333, 0.6667, 0.4074], ["N", 0.3333, 0.1667, 0.4074], ["N", 0.5, 0.5, 0.4074], ["N", 0.6667, 0.8333, 0.4074], ["N", 0.5, 0.0, 0.4074], ["N", 0.6667, 0.3333, 0.4074], ["N", 0.8333, 0.6667, 0.4074], ["N", 0.8333, 0.1667, 0.4074], ["Ga", 0.0, 0.5, 0.3668], ["Ga", 0.1667, 0.8333, 0.3668], ["Ga", 0.0, 0.0, 0.3668], ["Ga", 0.1667, 0.3333, 0.3668], ["Ga", 0.3333, 0.6667, 0.3668], ["Ga", 0.3333, 0.1667, 0.3668], ["Ga", 0.5, 0.5, 0.3668], ["Ga", 0.6667, 0.8333, 0.3668], ["Ga", 0.5, 0.0, 0.3668], ["Ga", 0.6667, 0.3333, 0.3668], ["Ga", 0.8333, 0.6667, 0.3668], ["Ga", 0.8333, 0.1667, 0.3668], ["N", 0.1667, 0.6667, 0.3535], ["N", 0.3333, 1.0, 0.3535], ["N", 0.1667, 0.1667, 0.3535], ["N", 0.3333, 0.5, 0.3535], ["N", 0.5, 0.8333, 0.3535], ["N", 0.5, 0.3333, 0.3535], ["N", 0.6667, 0.6667, 0.3535], ["N", 0.8333, 1.0, 0.3535], ["N", 0.6667, 0.1667, 0.3535], ["N", 0.8333, 0.5, 0.3535], ["N", 0.0, 0.8333, 0.3535], ["N", 1.0, 0.3333, 0.3535], ["H", 0.3333, 1.0, 0.3324], ["H", 0.1667, 0.1667, 0.3324], ["H", 0.3333, 0.5, 0.3324], ["H", 0.5, 0.8333, 0.3324], ["H", 0.6667, 0.6667, 0.3324], ["H", 0.6667, 0.1667, 0.3324], ["H", 0.8333, 0.5, 0.3324], ["H", 0.0, 0.8333, 0.3324], ["H", 1.0, 0.3333, 0.3324], ["Ga", 0.0004, 0.4933, 0.999], ["Ga", 0.1655, 0.834, 0.0076], ["Ga", 0.0012, 0.0112, 0.9978], ["Ga", 0.1797, 0.3345, 0.9983], ["Ga", 0.3348, 0.6759, 0.9992], ["Ga", 0.3306, 0.1567, 0.9971], ["Ga", 0.5023, 0.5, 0.0077], ["Ga", 0.664, 0.823, 0.9994], ["Ga", 0.5091, 0.0032, 0.9978], ["Ga", 0.6661, 0.3445, 0.9971], ["Ga", 0.8491, 0.6717, 0.9987], ["Ga", 0.8352, 0.168, 0.0071], ["N", 0.1625, 0.6639, 0.014], ["N", 0.3403, 0.9976, 0.0133], ["N", 0.1714, 0.1666, 0.0128], ["N", 0.3374, 0.5085, 0.0135], ["N", 0.5045, 0.8362, 0.0132], ["N", 0.4935, 0.3265, 0.0133], ["N", 0.6761, 0.6631, 0.014], ["N", 0.8284, 0.9957, 0.0133], ["N", 0.67, 0.1763, 0.0124], ["N", 0.837, 0.5, 0.0127], ["N", 0.0037, 0.8458, 0.0142], ["N", 0.0089, 0.3303, 0.0137], ["Ga", 0.1661, 0.6647, 0.0547], ["Ga", 0.3361, 0.0018, 0.0543], ["Ga", 0.1673, 0.1663, 0.0532], ["Ga", 0.3319, 0.501, 0.0545], ["Ga", 0.5005, 0.834, 0.0534], ["Ga", 0.4991, 0.3302, 0.0543], ["Ga", 0.6697, 0.6679, 0.0547], ["Ga", 0.8331, 0.9978, 0.0544], ["Ga", 0.6653, 0.1681, 0.054], ["Ga", 0.8334, 0.4997, 0.0532], ["Ga", 0.9987, 0.8351, 0.0547], ["Ga", 0.0029, 0.3347, 0.0545], ["N", 0.0, 0.5, 0.0672], ["N", 0.1667, 0.8333, 0.0672], ["N", 0.0, 0.0, 0.0672], ["N", 0.1667, 0.3333, 0.0672], ["N", 0.3333, 0.6667, 0.0672], ["N", 0.3333, 0.1667, 0.0672], ["N", 0.5, 0.5, 0.0672], ["N", 0.6667, 0.8333, 0.0672], ["N", 0.5, 0.0, 0.0672], ["N", 0.6667, 0.3333, 0.0672], ["N", 0.8333, 0.6667, 0.0672], ["N", 0.8333, 0.1667, 0.0672], ["Ga", 0.0, 0.5, 0.1078], ["Ga", 0.1667, 0.8333, 0.1078], ["Ga", 0.0, 0.0, 0.1078], ["Ga", 0.1667, 0.3333, 0.1078], ["Ga", 0.3333, 0.6667, 0.1078], ["Ga", 0.3333, 0.1667, 0.1078], ["Ga", 0.5, 0.5, 0.1078], ["Ga", 0.6667, 0.8333, 0.1078], ["Ga", 0.5, 0.0, 0.1078], ["Ga", 0.6667, 0.3333, 0.1078], ["Ga", 0.8333, 0.6667, 0.1078], ["Ga", 0.8333, 0.1667, 0.1078], ["N", 0.1667, 0.6667, 0.1211], ["N", 0.3333, 1.0, 0.1211], ["N", 0.1667, 0.1667, 0.1211], ["N", 0.3333, 0.5, 0.1211], ["N", 0.5, 0.8333, 0.1211], ["N", 0.5, 0.3333, 0.1211], ["N", 0.6667, 0.6667, 0.1211], ["N", 0.8333, 1.0, 0.1211], ["N", 0.6667, 0.1667, 0.1211], ["N", 0.8333, 0.5, 0.1211], ["N", 0.0, 0.8333, 0.1211], ["N", 1.0, 0.3333, 0.1211], ["Ga", 0.1667, 0.6667, 0.1618], ["Ga", 0.3333, 1.0, 0.1618], ["Ga", 0.1667, 0.1667, 0.1618], ["Ga", 0.3333, 0.5, 0.1618], ["Ga", 0.5, 0.8333, 0.1618], ["Ga", 0.5, 0.3333, 0.1618], ["Ga", 0.6667, 0.6667, 0.1618], ["Ga", 0.8333, 1.0, 0.1618], ["Ga", 0.6667, 0.1667, 0.1618], ["Ga", 0.8333, 0.5, 0.1618], ["Ga", 0.0, 0.8333, 0.1618], ["Ga", 1.0, 0.3333, 0.1618], ["N", 0.0, 0.5, 0.175], ["N", 0.1667, 0.8333, 0.175], ["N", 0.0, 0.0, 0.175], ["N", 0.1667, 0.3333, 0.175], ["N", 0.3333, 0.6667, 0.175], ["N", 0.3333, 0.1667, 0.175], ["N", 0.5, 0.5, 0.175], ["N", 0.6667, 0.8333, 0.175], ["N", 0.5, 0.0, 0.175], ["N", 0.6667, 0.3333, 0.175], ["N", 0.8333, 0.6667, 0.175], ["N", 0.8333, 0.1667, 0.175], ["Ga", 0.0, 0.5, 0.2157], ["Ga", 0.1667, 0.8333, 0.2157], ["Ga", 0.0, 0.0, 0.2157], ["Ga", 0.1667, 0.3333, 0.2157], ["Ga", 0.3333, 0.6667, 0.2157], ["Ga", 0.3333, 0.1667, 0.2157], ["Ga", 0.5, 0.5, 0.2157], ["Ga", 0.6667, 0.8333, 0.2157], ["Ga", 0.5, 0.0, 0.2157], ["Ga", 0.6667, 0.3333, 0.2157], ["Ga", 0.8333, 0.6667, 0.2157], ["Ga", 0.8333, 0.1667, 0.2157], ["N", 0.1667, 0.6667, 0.229], ["N", 0.3333, 1.0, 0.229], ["N", 0.1667, 0.1667, 0.229], ["N", 0.3333, 0.5, 0.229], ["N", 0.5, 0.8333, 0.229], ["N", 0.5, 0.3333, 0.229], ["N", 0.6667, 0.6667, 0.229], ["N", 0.8333, 1.0, 0.229], ["N", 0.6667, 0.1667, 0.229], ["N", 0.8333, 0.5, 0.229], ["N", 0.0, 0.8333, 0.229], ["N", 1.0, 0.3333, 0.229], ["H", 0.3333, 1.0, 0.2501], ["H", 0.1667, 0.1667, 0.2501], ["H", 0.3333, 0.5, 0.2501], ["H", 0.5, 0.8333, 0.2501], ["H", 0.6667, 0.6667, 0.2501], ["H", 0.6667, 0.1667, 0.2501], ["H", 0.8333, 0.5, 0.2501], ["H", 0.0, 0.8333, 0.2501], ["H", 1.0, 0.3333, 0.2501], ["Ca", 0.3116, 0.9184, 0.6981], ["Y", 0.9813, 0.886, 0.7463], ["Y", 0.3654, 0.7604, 0.8174], ["O", 0.9103, 0.5802, 0.8634], ["Ca", 0.5274, 0.5063, 0.935], ["O", 0.7448, 0.0725, 0.8054], ["Y", 0.0464, 0.5634, 0.8323], ["Ca", 0.8075, 0.9338, 0.8249], ["Ca", 0.2672, 0.8811, 0.7673], ["Y", 0.6402, 0.6948, 0.7662], ["O", 0.3869, 0.8909, 0.9061], ["O", 0.9878, 0.3564, 0.7853], ["O", 0.3137, 0.2303, 0.6212], ["O", 0.4914, 0.3127, 0.7351], ["O", 0.9253, 0.3353, 0.8481], ["O", 0.2833, 0.0668, 0.8532], ["Y", 0.8567, 0.0348, 0.6495], ["O", 0.0927, 0.7579, 0.7356], ["O", 0.5565, 0.5232, 0.8602], ["O", 0.546, 0.0225, 0.9605], ["O", 0.7677, 0.2874, 0.9213], ["O", 0.5552, 0.5424, 0.621], ["O", 0.539, 0.694, 0.7259], ["O", 0.4624, 0.9854, 0.7334], ["Y", 0.641, 0.2264, 0.7269], ["O", 0.7834, 0.5487, 0.6738], ["Ca", 0.4231, 0.5106, 0.8241], ["O", 0.8308, 0.7888, 0.8527], ["Y", 0.0961, 0.2966, 0.858], ["O", 0.8714, 0.5227, 0.805], ["O", 0.0883, 0.2787, 0.9069], ["O", 0.7268, 0.8043, 0.6735], ["O", 0.7344, 0.9292, 0.9149], ["Y", 0.6494, 0.6115, 0.6993], ["Ca", 0.5184, 0.3535, 0.6483], ["O", 0.0333, 0.0934, 0.7312], ["Ca", 0.0371, 0.8204, 0.8716], ["O", 0.4951, 0.8102, 0.8563], ["Y", 0.9739, 0.6091, 0.7002], ["O", 0.4112, 0.6218, 0.9144], ["Y", 0.185, 0.4964, 0.9372], ["Ca", 0.9203, 0.1296, 0.7739], ["O", 0.1755, 0.6615, 0.7906], ["Ca", 0.621, 0.9171, 0.7067], ["O", 0.3193, 0.608, 0.6214], ["O", 0.8358, 0.8819, 0.7786], ["O", 0.1807, 0.0269, 0.771], ["Ca", 0.5619, 0.0678, 0.6471], ["O", 0.9835, 0.0497, 0.9611], ["O", 0.745, 0.1212, 0.6784], ["Ca", 0.2015, 0.8337, 0.9347], ["Ca", 0.8652, 0.5179, 0.9351], ["Ca", 0.9621, 0.5304, 0.7644], ["O", 0.7334, 0.636, 0.9161], ["Ca", 0.8675, 0.1588, 0.9276], ["O", 0.6604, 0.242, 0.7709], ["Ca", 0.5349, 0.3366, 0.7829], ["O", 0.413, 0.1114, 0.671], ["O", 0.8539, 0.1835, 0.6209], ["O", 0.3119, 0.101, 0.9607], ["O", 0.1223, 0.6235, 0.913], ["O", 0.1896, 0.3905, 0.7322], ["Ca", 0.9056, 0.7435, 0.6442], ["O", 0.6559, 0.295, 0.6243], ["Ca", 0.3185, 0.5813, 0.7035], ["Ca", 0.8641, 0.3518, 0.6489], ["O", 0.5451, 0.1748, 0.8858], ["O", 0.9256, 0.7106, 0.9639], ["Y", 0.7462, 0.5716, 0.8349], ["O", 0.0211, 0.1163, 0.828], ["Y", 0.5236, 0.8389, 0.9352], ["O", 0.4561, 0.6806, 0.789], ["O", 0.6458, 0.7688, 0.9633], ["O", 0.988, 0.9734, 0.6236], ["Y", 0.4476, 0.296, 0.8687], ["O", 0.4066, 0.2902, 0.9148], ["O", 0.6151, 0.5501, 0.798], ["O", 0.432, 0.5019, 0.6741], ["O", 0.8721, 0.3968, 0.721], ["O", 0.3175, 0.7008, 0.9624], ["O", 0.2387, 0.3527, 0.9621], ["Y", 0.2082, 0.127, 0.8154], ["Y", 0.4265, 0.9931, 0.8598], ["Y", 0.8561, 0.8355, 0.9359], ["O", 0.0177, 0.5149, 0.622], ["Y", 0.2982, 0.6814, 0.8822], ["O", 0.0758, 0.9326, 0.9157], ["Ca", 0.2266, 0.3693, 0.6453], ["O", 0.1004, 0.805, 0.6728], ["O", 0.6712, 0.877, 0.6204], ["Ca", 0.2192, 0.0147, 0.6418], ["Y", 0.1886, 0.1619, 0.9318], ["O", 0.2148, 0.7753, 0.852], ["O", 0.42, 0.9654, 0.8063], ["O", 0.0412, 0.2189, 0.67], ["O", 0.0022, 0.454, 0.9628], ["Ca", 0.2173, 0.4779, 0.7759], ["Ca", 0.5895, 0.0076, 0.7729], ["Y", 0.2631, 0.2379, 0.7421], ["Y", 0.9648, 0.2449, 0.7107], ["O", 0.1111, 0.5435, 0.6795], ["Ca", 0.7732, 0.3465, 0.8762], ["O", 0.3986, 0.923, 0.6186], ["Y", 0.2011, 0.6986, 0.6436], ["O", 0.4143, 0.795, 0.675], ["O", 0.7679, 0.097, 0.7373], ["O", 0.1067, 0.8026, 0.6186], ["O", 0.3054, 0.319, 0.785], ["O", 0.6264, 0.3223, 0.836], ["O", 0.2295, 0.5285, 0.8448], ["Ca", 0.6443, 0.7305, 0.8812], ["O", 0.2881, 0.3066, 0.8441], ["Y", 0.5233, 0.701, 0.6451], ["Y", 0.5384, 0.1877, 0.9314], ["Y", 0.7842, 0.282, 0.8099], ["O", 0.6379, 0.3811, 0.9612], ["O", 0.7951, 0.6773, 0.7342]]}, "structure_after_r2scan": {"lattice_angstrom": [[9.567, 5.524, 0.0], [-9.567, 5.524, 0.0], [0.0, 0.0, 48.168]], "sites_fractional": [["Ga", 0.0038, 0.5053, 0.5847], ["Ga", 0.1615, 0.8326, 0.5826], ["Ga", 0.9933, 0.9959, 0.585], ["Ga", 0.1625, 0.3323, 0.5746], ["Ga", 0.3316, 0.6611, 0.5836], ["Ga", 0.3308, 0.1813, 0.5843], ["Ga", 0.5076, 0.5051, 0.5845], ["Ga", 0.6664, 0.8448, 0.5831], ["Ga", 0.4777, 0.9869, 0.5841], ["Ga", 0.6614, 0.3238, 0.5863], ["Ga", 0.8297, 0.6655, 0.5748], ["Ga", 0.8289, 0.1662, 0.5837], ["N", 0.1689, 0.6681, 0.5693], ["N", 0.3227, 0.0075, 0.5695], ["N", 0.1582, 0.1626, 0.5689], ["N", 0.3358, 0.4968, 0.569], ["N", 0.4932, 0.8292, 0.5692], ["N", 0.5038, 0.3376, 0.5702], ["N", 0.6665, 0.6749, 0.5686], ["N", 0.8352, 0.0044, 0.5691], ["N", 0.6564, 0.1573, 0.5706], ["N", 0.83, 0.4956, 0.5707], ["N", 0.9955, 0.8343, 0.568], ["N", 0.9964, 0.3363, 0.5689], ["Ga", 0.1675, 0.6671, 0.5292], ["Ga", 0.3325, 0.0016, 0.5294], ["Ga", 0.1658, 0.1636, 0.5283], ["Ga", 0.3359, 0.502, 0.5282], ["Ga", 0.499, 0.8334, 0.5291], ["Ga", 0.501, 0.3336, 0.5298], ["Ga", 0.6648, 0.6683, 0.5281], ["Ga", 0.8341, 0.0007, 0.5292], ["Ga", 0.6642, 0.1646, 0.53], ["Ga", 0.8325, 0.4966, 0.5289], ["Ga", 0.0014, 0.8356, 0.5279], ["Ga", 0.9972, 0.3334, 0.5282], ["N", 0.0, 0.5, 0.5153], ["N", 0.1667, 0.8333, 0.5153], ["N", 0.0, 0.0, 0.5153], ["N", 0.1667, 0.3333, 0.5153], ["N", 0.3333, 0.6667, 0.5153], ["N", 0.3333, 0.1667, 0.5153], ["N", 0.5, 0.5, 0.5153], ["N", 0.6667, 0.8333, 0.5153], ["N", 0.5, 0.0, 0.5153], ["N", 0.6667, 0.3333, 0.5153], ["N", 0.8333, 0.6667, 0.5153], ["N", 0.8333, 0.1667, 0.5153], ["Ga", 0.0, 0.5, 0.4747], ["Ga", 0.1667, 0.8333, 0.4747], ["Ga", 0.0, 0.0, 0.4747], ["Ga", 0.1667, 0.3333, 0.4747], ["Ga", 0.3333, 0.6667, 0.4747], ["Ga", 0.3333, 0.1667, 0.4747], ["Ga", 0.5, 0.5, 0.4747], ["Ga", 0.6667, 0.8333, 0.4747], ["Ga", 0.5, 0.0, 0.4747], ["Ga", 0.6667, 0.3333, 0.4747], ["Ga", 0.8333, 0.6667, 0.4747], ["Ga", 0.8333, 0.1667, 0.4747], ["N", 0.1667, 0.6667, 0.4614], ["N", 0.3333, 1.0, 0.4614], ["N", 0.1667, 0.1667, 0.4614], ["N", 0.3333, 0.5, 0.4614], ["N", 0.5, 0.8333, 0.4614], ["N", 0.5, 0.3333, 0.4614], ["N", 0.6667, 0.6667, 0.4614], ["N", 0.8333, 1.0, 0.4614], ["N", 0.6667, 0.1667, 0.4614], ["N", 0.8333, 0.5, 0.4614], ["N", 0.0, 0.8333, 0.4614], ["N", 1.0, 0.3333, 0.4614], ["Ga", 0.1667, 0.6667, 0.4207], ["Ga", 0.3333, 1.0, 0.4207], ["Ga", 0.1667, 0.1667, 0.4207], ["Ga", 0.3333, 0.5, 0.4207], ["Ga", 0.5, 0.8333, 0.4207], ["Ga", 0.5, 0.3333, 0.4207], ["Ga", 0.6667, 0.6667, 0.4207], ["Ga", 0.8333, 1.0, 0.4207], ["Ga", 0.6667, 0.1667, 0.4207], ["Ga", 0.8333, 0.5, 0.4207], ["Ga", 0.0, 0.8333, 0.4207], ["Ga", 1.0, 0.3333, 0.4207], ["N", 0.0, 0.5, 0.4074], ["N", 0.1667, 0.8333, 0.4074], ["N", 0.0, 0.0, 0.4074], ["N", 0.1667, 0.3333, 0.4074], ["N", 0.3333, 0.6667, 0.4074], ["N", 0.3333, 0.1667, 0.4074], ["N", 0.5, 0.5, 0.4074], ["N", 0.6667, 0.8333, 0.4074], ["N", 0.5, 0.0, 0.4074], ["N", 0.6667, 0.3333, 0.4074], ["N", 0.8333, 0.6667, 0.4074], ["N", 0.8333, 0.1667, 0.4074], ["Ga", 0.0, 0.5, 0.3668], ["Ga", 0.1667, 0.8333, 0.3668], ["Ga", 0.0, 0.0, 0.3668], ["Ga", 0.1667, 0.3333, 0.3668], ["Ga", 0.3333, 0.6667, 0.3668], ["Ga", 0.3333, 0.1667, 0.3668], ["Ga", 0.5, 0.5, 0.3668], ["Ga", 0.6667, 0.8333, 0.3668], ["Ga", 0.5, 0.0, 0.3668], ["Ga", 0.6667, 0.3333, 0.3668], ["Ga", 0.8333, 0.6667, 0.3668], ["Ga", 0.8333, 0.1667, 0.3668], ["N", 0.1667, 0.6667, 0.3535], ["N", 0.3333, 1.0, 0.3535], ["N", 0.1667, 0.1667, 0.3535], ["N", 0.3333, 0.5, 0.3535], ["N", 0.5, 0.8333, 0.3535], ["N", 0.5, 0.3333, 0.3535], ["N", 0.6667, 0.6667, 0.3535], ["N", 0.8333, 1.0, 0.3535], ["N", 0.6667, 0.1667, 0.3535], ["N", 0.8333, 0.5, 0.3535], ["N", 0.0, 0.8333, 0.3535], ["N", 1.0, 0.3333, 0.3535], ["H", 0.3333, 1.0, 0.3324], ["H", 0.1667, 0.1667, 0.3324], ["H", 0.3333, 0.5, 0.3324], ["H", 0.5, 0.8333, 0.3324], ["H", 0.6667, 0.6667, 0.3324], ["H", 0.6667, 0.1667, 0.3324], ["H", 0.8333, 0.5, 0.3324], ["H", 0.0, 0.8333, 0.3324], ["H", 1.0, 0.3333, 0.3324], ["Ga", 0.0016, 0.4929, 0.9986], ["Ga", 0.1653, 0.8339, 0.0063], ["Ga", 0.0017, 0.0102, 0.9975], ["Ga", 0.1802, 0.333, 0.9979], ["Ga", 0.3349, 0.6748, 0.9987], ["Ga", 0.3312, 0.1557, 0.9968], ["Ga", 0.5024, 0.4996, 0.0065], ["Ga", 0.6651, 0.8226, 0.9992], ["Ga", 0.5094, 0.0013, 0.9974], ["Ga", 0.6664, 0.3423, 0.9967], ["Ga", 0.849, 0.6699, 0.9986], ["Ga", 0.8357, 0.1677, 0.0062], ["N", 0.1634, 0.6643, 0.0136], ["N", 0.3407, 0.9965, 0.0132], ["N", 0.1719, 0.1655, 0.0128], ["N", 0.3375, 0.5076, 0.0133], ["N", 0.5049, 0.8348, 0.013], ["N", 0.4944, 0.3268, 0.0129], ["N", 0.6762, 0.662, 0.0139], ["N", 0.8295, 0.9959, 0.0131], ["N", 0.67, 0.1747, 0.0122], ["N", 0.8373, 0.4983, 0.0126], ["N", 0.0036, 0.8448, 0.014], ["N", 0.0096, 0.3296, 0.0135], ["Ga", 0.166, 0.665, 0.0542], ["Ga", 0.3359, 0.0012, 0.0539], ["Ga", 0.1675, 0.1663, 0.0529], ["Ga", 0.3322, 0.501, 0.054], ["Ga", 0.5006, 0.8339, 0.0531], ["Ga", 0.499, 0.3303, 0.0537], ["Ga", 0.6695, 0.6674, 0.0544], ["Ga", 0.833, 0.9979, 0.054], ["Ga", 0.6654, 0.168, 0.0535], ["Ga", 0.8335, 0.4995, 0.0529], ["Ga", 0.999, 0.8351, 0.0543], ["Ga", 0.003, 0.3343, 0.0541], ["N", 0.0, 0.5, 0.0672], ["N", 0.1667, 0.8333, 0.0672], ["N", 0.0, 0.0, 0.0672], ["N", 0.1667, 0.3333, 0.0672], ["N", 0.3333, 0.6667, 0.0672], ["N", 0.3333, 0.1667, 0.0672], ["N", 0.5, 0.5, 0.0672], ["N", 0.6667, 0.8333, 0.0672], ["N", 0.5, 0.0, 0.0672], ["N", 0.6667, 0.3333, 0.0672], ["N", 0.8333, 0.6667, 0.0672], ["N", 0.8333, 0.1667, 0.0672], ["Ga", 0.0, 0.5, 0.1078], ["Ga", 0.1667, 0.8333, 0.1078], ["Ga", 0.0, 0.0, 0.1078], ["Ga", 0.1667, 0.3333, 0.1078], ["Ga", 0.3333, 0.6667, 0.1078], ["Ga", 0.3333, 0.1667, 0.1078], ["Ga", 0.5, 0.5, 0.1078], ["Ga", 0.6667, 0.8333, 0.1078], ["Ga", 0.5, 0.0, 0.1078], ["Ga", 0.6667, 0.3333, 0.1078], ["Ga", 0.8333, 0.6667, 0.1078], ["Ga", 0.8333, 0.1667, 0.1078], ["N", 0.1667, 0.6667, 0.1211], ["N", 0.3333, 1.0, 0.1211], ["N", 0.1667, 0.1667, 0.1211], ["N", 0.3333, 0.5, 0.1211], ["N", 0.5, 0.8333, 0.1211], ["N", 0.5, 0.3333, 0.1211], ["N", 0.6667, 0.6667, 0.1211], ["N", 0.8333, 1.0, 0.1211], ["N", 0.6667, 0.1667, 0.1211], ["N", 0.8333, 0.5, 0.1211], ["N", 0.0, 0.8333, 0.1211], ["N", 1.0, 0.3333, 0.1211], ["Ga", 0.1667, 0.6667, 0.1618], ["Ga", 0.3333, 1.0, 0.1618], ["Ga", 0.1667, 0.1667, 0.1618], ["Ga", 0.3333, 0.5, 0.1618], ["Ga", 0.5, 0.8333, 0.1618], ["Ga", 0.5, 0.3333, 0.1618], ["Ga", 0.6667, 0.6667, 0.1618], ["Ga", 0.8333, 1.0, 0.1618], ["Ga", 0.6667, 0.1667, 0.1618], ["Ga", 0.8333, 0.5, 0.1618], ["Ga", 0.0, 0.8333, 0.1618], ["Ga", 1.0, 0.3333, 0.1618], ["N", 0.0, 0.5, 0.175], ["N", 0.1667, 0.8333, 0.175], ["N", 0.0, 0.0, 0.175], ["N", 0.1667, 0.3333, 0.175], ["N", 0.3333, 0.6667, 0.175], ["N", 0.3333, 0.1667, 0.175], ["N", 0.5, 0.5, 0.175], ["N", 0.6667, 0.8333, 0.175], ["N", 0.5, 0.0, 0.175], ["N", 0.6667, 0.3333, 0.175], ["N", 0.8333, 0.6667, 0.175], ["N", 0.8333, 0.1667, 0.175], ["Ga", 0.0, 0.5, 0.2157], ["Ga", 0.1667, 0.8333, 0.2157], ["Ga", 0.0, 0.0, 0.2157], ["Ga", 0.1667, 0.3333, 0.2157], ["Ga", 0.3333, 0.6667, 0.2157], ["Ga", 0.3333, 0.1667, 0.2157], ["Ga", 0.5, 0.5, 0.2157], ["Ga", 0.6667, 0.8333, 0.2157], ["Ga", 0.5, 0.0, 0.2157], ["Ga", 0.6667, 0.3333, 0.2157], ["Ga", 0.8333, 0.6667, 0.2157], ["Ga", 0.8333, 0.1667, 0.2157], ["N", 0.1667, 0.6667, 0.229], ["N", 0.3333, 1.0, 0.229], ["N", 0.1667, 0.1667, 0.229], ["N", 0.3333, 0.5, 0.229], ["N", 0.5, 0.8333, 0.229], ["N", 0.5, 0.3333, 0.229], ["N", 0.6667, 0.6667, 0.229], ["N", 0.8333, 1.0, 0.229], ["N", 0.6667, 0.1667, 0.229], ["N", 0.8333, 0.5, 0.229], ["N", 0.0, 0.8333, 0.229], ["N", 1.0, 0.3333, 0.229], ["H", 0.3333, 1.0, 0.2501], ["H", 0.1667, 0.1667, 0.2501], ["H", 0.3333, 0.5, 0.2501], ["H", 0.5, 0.8333, 0.2501], ["H", 0.6667, 0.6667, 0.2501], ["H", 0.6667, 0.1667, 0.2501], ["H", 0.8333, 0.5, 0.2501], ["H", 0.0, 0.8333, 0.2501], ["H", 1.0, 0.3333, 0.2501], ["Ca", 0.3176, 0.9221, 0.698], ["Y", 0.9899, 0.8872, 0.7458], ["Y", 0.3715, 0.7542, 0.8168], ["O", 0.9142, 0.5748, 0.8634], ["Ca", 0.5272, 0.4978, 0.9332], ["O", 0.7523, 0.0693, 0.8048], ["Y", 0.0525, 0.56, 0.8324], ["Ca", 0.8171, 0.9307, 0.8235], ["Ca", 0.2742, 0.8794, 0.7671], ["Y", 0.6469, 0.6917, 0.7654], ["O", 0.3934, 0.8858, 0.906], ["O", 0.9936, 0.3528, 0.7841], ["O", 0.3139, 0.2314, 0.6206], ["O", 0.4948, 0.3059, 0.7351], ["O", 0.9325, 0.3315, 0.8478], ["O", 0.2907, 0.0632, 0.8518], ["Y", 0.8577, 0.0388, 0.6495], ["O", 0.1017, 0.7598, 0.7353], ["O", 0.5625, 0.5177, 0.86], ["O", 0.5499, 0.0179, 0.9603], ["O", 0.771, 0.2822, 0.9208], ["O", 0.5559, 0.5442, 0.6207], ["O", 0.5481, 0.697, 0.7251], ["O", 0.4711, 0.9853, 0.7328], ["Y", 0.6503, 0.2261, 0.7268], ["O", 0.7926, 0.5545, 0.673], ["Ca", 0.4306, 0.5052, 0.8233], ["O", 0.8369, 0.7849, 0.8517], ["Y", 0.1015, 0.2911, 0.8573], ["O", 0.8785, 0.5188, 0.805], ["O", 0.0926, 0.2731, 0.9067], ["O", 0.7336, 0.8073, 0.6721], ["O", 0.7373, 0.9226, 0.9143], ["Y", 0.6575, 0.6164, 0.6983], ["Ca", 0.5162, 0.3539, 0.6485], ["O", 0.0403, 0.0944, 0.7308], ["Ca", 0.0408, 0.8149, 0.871], ["O", 0.4999, 0.8039, 0.856], ["Y", 0.9788, 0.6123, 0.7006], ["O", 0.4132, 0.6155, 0.9146], ["Y", 0.1872, 0.4905, 0.9365], ["Ca", 0.9269, 0.1273, 0.7733], ["O", 0.1813, 0.6581, 0.7902], ["Ca", 0.625, 0.9202, 0.7066], ["O", 0.3241, 0.6155, 0.621], ["O", 0.8412, 0.8794, 0.7773], ["O", 0.1885, 0.0266, 0.7703], ["Ca", 0.5648, 0.071, 0.6471], ["O", 0.9849, 0.0453, 0.9607], ["O", 0.7452, 0.123, 0.6781], ["Ca", 0.2058, 0.8262, 0.9335], ["Ca", 0.8661, 0.512, 0.9347], ["Ca", 0.9696, 0.5294, 0.7645], ["O", 0.7368, 0.6317, 0.9159], ["Ca", 0.8699, 0.1524, 0.9262], ["O", 0.6677, 0.2401, 0.7708], ["Ca", 0.541, 0.3326, 0.7827], ["O", 0.4151, 0.1148, 0.6704], ["O", 0.8485, 0.1843, 0.6208], ["O", 0.3127, 0.0962, 0.9607], ["O", 0.1277, 0.6172, 0.912], ["O", 0.1976, 0.3913, 0.7317], ["Ca", 0.911, 0.7532, 0.6456], ["O", 0.6563, 0.2992, 0.6241], ["Ca", 0.3258, 0.5844, 0.7039], ["Ca", 0.8654, 0.3558, 0.6495], ["O", 0.5501, 0.1684, 0.885], ["O", 0.9268, 0.7057, 0.964], ["Y", 0.7519, 0.5664, 0.8346], ["O", 0.0282, 0.1137, 0.827], ["Y", 0.5261, 0.8328, 0.9348], ["O", 0.462, 0.6754, 0.7881], ["O", 0.6501, 0.7675, 0.9633], ["O", 0.9886, 0.9771, 0.6231], ["Y", 0.4529, 0.2897, 0.8677], ["O", 0.4084, 0.2808, 0.914], ["O", 0.624, 0.5477, 0.7972], ["O", 0.4361, 0.5063, 0.6738], ["O", 0.8792, 0.3986, 0.7203], ["O", 0.3187, 0.6977, 0.9619], ["O", 0.242, 0.349, 0.962], ["Y", 0.2154, 0.125, 0.8146], ["Y", 0.4319, 0.9878, 0.8585], ["Y", 0.8585, 0.8305, 0.9356], ["O", 0.0235, 0.5109, 0.6219], ["Y", 0.3051, 0.6762, 0.8815], ["O", 0.077, 0.9266, 0.9153], ["Ca", 0.2261, 0.3746, 0.6464], ["O", 0.1071, 0.8083, 0.6729], ["O", 0.6687, 0.8814, 0.6201], ["Ca", 0.226, 0.0154, 0.6412], ["Y", 0.1905, 0.1559, 0.9312], ["O", 0.2204, 0.7706, 0.8518], ["O", 0.4266, 0.9601, 0.8059], ["O", 0.0414, 0.2211, 0.6696], ["O", 0.005, 0.4525, 0.9625], ["Ca", 0.2237, 0.475, 0.7757], ["Ca", 0.5969, 0.0056, 0.7725], ["Y", 0.2699, 0.237, 0.7421], ["Y", 0.9727, 0.2478, 0.711], ["O", 0.1165, 0.5448, 0.6793], ["Ca", 0.7784, 0.3403, 0.8755], ["O", 0.3968, 0.9328, 0.6186], ["Y", 0.2019, 0.699, 0.6439], ["O", 0.4182, 0.7978, 0.6743], ["O", 0.7758, 0.0993, 0.7367], ["O", 0.1041, 0.7993, 0.6183], ["O", 0.3126, 0.318, 0.7846], ["O", 0.6314, 0.3175, 0.8353], ["O", 0.2356, 0.524, 0.8438], ["Ca", 0.6512, 0.7275, 0.8801], ["O", 0.294, 0.3029, 0.8435], ["Y", 0.5261, 0.7036, 0.6452], ["Y", 0.5412, 0.1799, 0.9303], ["Y", 0.7913, 0.2787, 0.8094], ["O", 0.64, 0.3744, 0.9605], ["O", 0.805, 0.6801, 0.7325]]}, "definitions": "The barrier for holes is the channel's valence edge less the insulator's, and that for electrons is the insulator's conduction edge less the channel's. By our own rule, the glass's valence edge passes over one filled level for every 20 anions, which in oxides usually puts it 0.2 to 0.7 eV under the highest, and with nitrogen can put it further. Its conduction edge passes over up to as many empty levels that are spread over fewer than ten atoms.", "run_times": ["r²SCAN and HSE06 on the channel's crystal (4 atoms): 11 s on 16 vCPUs (Intel Xeon).", "melt, quench and vibrations of the glass with PET-MAD, 6 runs (108 atoms): 1,524 to 2,472 s each on 4 vCPUs (AMD EPYC).", "r²SCAN relaxation of the glass in the DFT code, 6 runs (108 atoms): 68 to 1,044 s each on 16 vCPUs (AMD EPYC, Intel Xeon).", "levels of the glass in the DFT code, once with HSE06 and twice with dielectric-dependent PBE0, 6 runs (108 atoms): 237 to 652 s each on 16 vCPUs (AMD EPYC, Intel Xeon).", "melt and quench of the insulator on the channel with PET-MAD, 10 runs (285 atoms): 1,079 to 2,873 s each on 16 vCPUs (AMD EPYC, Intel Xeon).", "r²SCAN relaxation of the stack in the DFT code, 10 runs (375 atoms): 447 to 1,017 s each on 16 vCPUs (AMD EPYC, Intel Xeon)."]}